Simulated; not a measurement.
{"formula": "CsHg2PuBr8", "space_group": "P-1", "property": "band gap", "method": {"name": "HSE06, without phonons or spin–orbit coupling", "program": "dft", "known_error": "We have no test on such magnets, and in our tests on four magnetic dioxides of actinides HSE06 missed the measured gap by 0.3 eV on average."}, "notes": ["Spin–orbit coupling, which is left out, splits a partly filled f shell, and may change this gap markedly.", "The remaining notes are on the crystal's structure and ground state.", "A partly filled 5f shell has several states in r²SCAN, and a calculation can end in one that is up to 0.1 eV per atom above the lowest, with another gap and another ranking of the magnetic orders.", "r²SCAN puts the filled 5f levels of plutonium too high and the empty ones too low, so the real gap may be much wider than r²SCAN's, as it was by 1.5 to 2 eV in our tests of three dioxides.", "r²SCAN+rVV10 can choose the wrong magnetic order, or give one to a crystal that really has none."], "caution": "The crystal's structure or ground state is in some doubt; see the notes after the results.", "values": {"band_gap_eV": 2.82, "gap_type": "direct", "valence_top_at": "Γ", "conduction_bottom_at": "Γ", "least_direct_gap_eV": 2.82, "band_gap_with_spin_orbit_eV": null}, "structure": {"cell": {"a": 6.671, "b": 7.114, "c": 9.564, "alpha": 76.45, "beta": 77.73, "gamma": 81.75}, "sites": [["Cs", "1a", 0, 0, 0], ["Hg", "2i", 0.4833, 0.5435, 0.2083], ["Pu", "1g", 0, 0.5, 0.5], ["Br", "2i", 0.0815, 0.5223, 0.7819], ["Br", "2i", 0.1903, 0.8392, 0.3403], ["Br", "2i", 0.3929, 0.2753, 0.4402], ["Br", "2i", 0.5378, 0.7665, 0.9561]], "relaxed_in": "r²SCAN+rVV10", "starting_structure": "a calculated one from the Alexandria database"}, "ground_state": {"method": "r²SCAN+rVV10", "program": "dft", "energy_above_hull_meV_per_atom": 61, "band_gap_eV": 1.08, "band_gap_with_spin_orbit_eV": 0.9, "magnetic_order": "ferromagnetic", "kind_of_order_is_decided_in_this_method": false}, "notes_on_the_results": {"notes": ["Both edges belong to the majority spin.", "HSE06 with spin–orbit coupling isn't set up here for magnets. The change that the coupling makes in r²SCAN+rVV10 would leave a gap of 2.64 eV, but what it does to this partly filled shell there needn't hold in HSE06.", "The remaining notes are on the crystal's structure and ground state.", "The crystal's relaxation moved far from the starting structure.", "The crystal's strongest bonds, judged by their lengths, formed layers before its relaxation, and now form a three-dimensional network.", "The ground state's moments on plutonium are the spins alone, without the orbital moments that spin–orbit coupling brings. The real moments on plutonium, and their order, may be quite different, or they may vanish.", "The magnetic order is undecided, since the lowest states are too close to rank with confidence."]}, "run_times": {"this_property": ["HSE06 single point with band energies, 2 runs (12 atoms, 18 k-points, bands at 7 k-points, spin-polarised): 4.8 to 12 min each on 16 vCPUs.", "PBEsol+U single point, 2 runs (12 atoms, 8 k-points, spin-polarised): 28 to 99 s each on 4 vCPUs (Intel Xeon).", "PBEsol+U search for the lowest filling of the orbitals (12 atoms, 8 k-points, spin-polarised, light settings): 2.1 min on 4 vCPUs (Intel Xeon).", "Together these used 4.8 vCPU-hours."]}}